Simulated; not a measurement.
{"formula": "EuNiIO6", "space_group": "P312", "property": "band gap", "method": {"name": "HSE06, without phonons or spin–orbit coupling", "program": "dft", "known_error": "In our tests on 44 magnetic insulators of 3d metals, HSE06 missed the measured gap, mostly an edge of absorption, by 0.7 eV on average, and was usually too wide."}, "notes": ["The least direct gap is taken within one spin.", "HSE06's band edges were sought on its k-mesh, at points where the ground state's bands lie at or near their edges, and where its own levels pointed to a narrower gap. So a place that symmetry doesn't fix is usually taken from those bands, and is only rough.", "HSE06 can hold up moments and open a false gap in a compound that is really a metal, as many with one d electron or a mixed valence are.", "HSE06 with spin–orbit coupling isn't set up here for magnets.", "Spin–orbit coupling, which is left out, splits a partly filled f shell, and may change this gap markedly.", "Coordinates of k are in the reciprocal axes of the conventional cell.", "The remaining notes are on the crystal's structure and ground state.", "r²SCAN can make the volume of a compound of divalent Eu 5% too small. It also binds trivalent Eu too weakly, by about 0.6 eV for each Eu atom beyond its usual error, in our test against measurement.", "r²SCAN can give a metal moments that are too large, or that the real one lacks, and can choose the wrong order."], "caution": "The crystal's structure or ground state is in some doubt; see the notes after the results.", "values": {"band_gap_eV": 1.82, "gap_type": "indirect", "valence_top_at": "near k = (0.33, 0.33, 0.27)", "conduction_bottom_at": "near k = (0.44, −0.22, 0.21)", "least_direct_gap_eV": 1.88, "least_direct_gap_at": "near k = (0.33, 0.33, 0.07)", "band_gap_with_spin_orbit_eV": null}, "structure": {"cell": {"a": 5.136, "c": 5.04}, "sites": [["Eu", "1a", 0, 0, 0], ["Ni", "1d", "1/3", "2/3", 0.5], ["I", "1f", "2/3", "1/3", 0.5], ["O", "6l", 0.3761, 0.0199, 0.7121]], "relaxed_in": "r²SCAN", "starting_structure": "a guess, made by putting other elements into another crystal's structure, and relaxing or resizing it with learned potentials"}, "ground_state": {"method": "r²SCAN", "program": "dft", "energy_above_hull_meV_per_atom": 0, "band_gap_eV": 0.0, "band_gap_with_spin_orbit_eV": 0.0, "magnetic_order": "ferromagnetic", "kind_of_order_is_decided_in_this_method": false}, "notes_on_the_results": {"notes": ["Both edges belong to the majority spin.", "The structure was relaxed as a metal's, since r²SCAN leaves it no gap.", "The remaining notes are on the crystal's structure and ground state.", "Its Eu has a moment of about 6 μB, which marks it as trivalent, or nearly so. The real trivalent ion has no moment in its ground state, since its orbital moment, which is left out here, cancels its spin. r²SCAN also puts its one empty majority-spin 4f level at or just above the Fermi level, which closes any real gap or makes it far too narrow.", "The magnetic order is undecided, since the lowest states are too close to rank with confidence.", "A distortion to a lower symmetry strains the crystal by up to 0.9% and shifts atoms by up to 0.02 Å, which is averaged out in the structure that is given.", "r²SCAN puts europium's filled 4f states too high, which often closes a gap, and then makes its magnetic order unreliable. In that functional the crystal's electrons nearly fill whole bands, so the real one may well be a semiconductor."]}, "run_times": {"this_property": ["HSE06 single point with band energies (9 atoms, 135 k-points, bands at 10 k-points, spin-polarised): 1.9 min on 16 vCPUs (Intel Xeon)."]}}